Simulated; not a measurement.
{"series": "Cu(cyclo[CCHCHCHCH])*, on the clean faces of conductors", "what_changes": "the face", "about": "These values are gathered from the members' own records, and the series may have further members that aren't given here. A pair of members is compared in the methods that have both. The methods disagree on it if two put it in opposite orders, each by more than any stated margin, and it's otherwise too close to tell if one is within that margin. Signs are counted likewise. A percentage is null where the mean size is within the margin. Agreement between methods doesn't show that they're right.", "quantities": [{"quantity": "the energy of Cu(solid) + 5 CH4(g) → Cu(cyclo[CCHCHCHCH])* + 8 H2(g), in eV", "methods_and_checks": ["Plane-wave PAW DFT. rev-vdW-DF2 made the structures and vibrations, from starts that learned potentials proposed, and r²SCAN+rVV10, optB88-vdW and RPBE are single points on those structures. optB88-vdW is close kin to rev-vdW-DF2, so their agreement shows little, and RPBE has no dispersion, so it binds large fragments too weakly. A star marks what is adsorbed. Each fragment is alone in its cell on a clean face, where a film that grows is crowded and rough. Energies are electronic, with no zero-point energy unless they say so. Against 9 binding energies of H, O and small molecules on Ru, Rh and Ir, derived from measurements, the mean absolute error was 0.33 eV (29% of the mean size) in rev-vdW-DF2, 0.49 (43%) in r²SCAN+rVV10, 0.33 (29%) in optB88-vdW and 0.29 (25%) in RPBE. In rev-vdW-DF2, all of them were too strong. RPBE's error is mostly that of NH₃ and two alkanes, which it binds too weakly or not at all. In rev-vdW-DF2, 7 differences between them of over 0.2 eV (0.61 on average) were 25% off, and 100% had the right sign. So rev-vdW-DF2 missed our pass mark (0.2 eV and 25%, with differences under 50% off and 85% right in sign). Trends between faces are barely tested. No measured case had a halogen, a precursor or a large ligand, or was on Mo or a compound. In all 26 whole reactions that were checked against tabulated enthalpies (of metal halides, carbonyls and RuO₄), all four methods put the way from the gaseous precursor to the film too far uphill, by a mean 1.6 to 1.9 eV a molecule (47% to 57% of the mean size). Their spread doesn't show this error, and how it's shared among the steps is unknown."], "members": [{"member": "Cu(111)", "note": "It has a ring that lies on the slab, and holds its Cu by only one carbon, so it's well on the way to splitting.", "rev-vdW-DF2": 6.76, "r²SCAN+rVV10": 7.27, "optB88-vdW": 6.74, "RPBE": 8.41}, {"member": "η₂-CuAl(001)", "rev-vdW-DF2": 5.63, "r²SCAN+rVV10": 6.31, "optB88-vdW": 5.56, "RPBE": 6.86}, {"member": "θ-CuAl₂(001)", "rev-vdW-DF2": 5.51, "r²SCAN+rVV10": 6.18, "optB88-vdW": 5.47, "RPBE": 6.76}, {"member": "θ-CuAl₂(101)", "rev-vdW-DF2": 5.88, "r²SCAN+rVV10": 6.54, "optB88-vdW": 5.85, "RPBE": 7.02}], "agreement": {"margin": 0.05, "all methods but RPBE": {"on_each_member's_sign": {"agree": 4, "disagree": 0}, "on_each_pair's_order": {"agree": 6, "disagree": 0}}, "all methods": {"on_each_member's_sign": {"agree": 4, "disagree": 0}, "on_each_pair's_order": {"agree": 6, "disagree": 0}}, "r²SCAN+rVV10 against rev-vdW-DF2": {"on_each_member's_sign": {"agree": 4, "disagree": 0}, "on_each_pair's_order": {"agree": 6, "disagree": 0}, "mean_difference": 0.63, "mean_absolute_difference_as_percent_of_the_mean_size": 10.6, "mean_absolute_difference_in_changes_between_members_as_percent_of_their_mean_size": 13.0}, "optB88-vdW against rev-vdW-DF2": {"on_each_member's_sign": {"agree": 4, "disagree": 0}, "on_each_pair's_order": {"agree": 6, "disagree": 0}, "mean_difference": -0.04, "mean_absolute_difference_as_percent_of_the_mean_size": 0.7, "mean_absolute_difference_in_changes_between_members_as_percent_of_their_mean_size": 4.0}, "RPBE against rev-vdW-DF2": {"on_each_member's_sign": {"agree": 4, "disagree": 0}, "on_each_pair's_order": {"agree": 6, "disagree": 0}, "mean_difference": 1.32, "mean_absolute_difference_as_percent_of_the_mean_size": 22.2, "mean_absolute_difference_in_changes_between_members_as_percent_of_their_mean_size": 38.8}}}]}